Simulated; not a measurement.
{"series": "Ions by the loss of allyl from Ni(allyl)X, in the gas", "what_changes": "the ligand X", "about": "These values are gathered from the members' own records, and the series may have further members that aren't given here. A pair of members is compared in the methods that have both. The methods disagree on it if two put it in opposite orders, each by more than any stated margin, and it's otherwise too close to tell if one is within that margin. Signs are counted likewise. A percentage is null where the mean size is within the margin. Agreement between methods doesn't show that they're right.", "quantities": [{"quantity": "the threshold at 0 K of dissociative attachment, with the electron on what is lost, in eV", "methods_and_checks": ["A threshold is the least energy that an electron has to bring for the parts at rest, with no barrier or resonance calculated, and a negative one means that the step gives out energy. Single points in PySCF, in a triple-zeta basis with diffuse functions (quadruple zeta for CCSD(T)), on ωB97X-D3(BJ) structures, with a shared spin–orbit shift and, unless the value is vertical, zero-point energy. A member may never have been made. Each ion has the lowest form that any start reached. Other isomers weren't searched for, and may lie lower. Thresholds of attachment aren't checked against measurements."], "members": [{"member": "e⁻ + NiCp(allyl) → NiCp + allyl⁻ (X = Cp)", "ωB97M-V": 2.33, "PBE0-D3(BJ)": 2.48, "r²SCAN-D4": 3.16, "B2GP-PLYP-D3(BJ)": 2.89}, {"member": "e⁻ + Ni(MeCp)(allyl) → Ni(MeCp) + allyl⁻ (X = MeCp, methylcyclopentadienyl)", "ωB97M-V": 2.42, "PBE0-D3(BJ)": 2.57, "r²SCAN-D4": 3.24, "B2GP-PLYP-D3(BJ)": 3.0}, {"member": "e⁻ + Ni(allyl)2 → Ni(allyl) + allyl⁻ (X = allyl, allyl)", "note": "ωB97M-V is 0.63 eV from CCSD(T) for this value, so the main value is unsure.", "ωB97M-V": 2.77, "PBE0-D3(BJ)": 2.87, "r²SCAN-D4": 3.31, "B2GP-PLYP-D3(BJ)": 3.45, "CCSD(T)": 3.4}, {"member": "e⁻ + Ni(allyl)(hfac) → Ni(hfac) + allyl⁻ (X = hfac, hexafluoroacetylacetonato)", "ωB97M-V": 1.94, "PBE0-D3(BJ)": 1.98, "r²SCAN-D4": 2.54, "B2GP-PLYP-D3(BJ)": 1.94}], "agreement": {"margin": 0.05, "all methods": {"on_each_member's_sign": {"agree": 4, "disagree": 0}, "on_each_pair's_order": {"agree": 6, "disagree": 0}}, "PBE0-D3(BJ) against ωB97M-V": {"on_each_member's_sign": {"agree": 4, "disagree": 0}, "on_each_pair's_order": {"agree": 6, "disagree": 0}, "mean_difference": 0.11, "mean_absolute_difference_as_percent_of_the_mean_size": 4.7, "mean_absolute_difference_in_changes_between_members_as_percent_of_their_mean_size": 14.7}, "r²SCAN-D4 against ωB97M-V": {"on_each_member's_sign": {"agree": 4, "disagree": 0}, "on_each_pair's_order": {"agree": 6, "disagree": 0}, "mean_difference": 0.698, "mean_absolute_difference_as_percent_of_the_mean_size": 29.5, "mean_absolute_difference_in_changes_between_members_as_percent_of_their_mean_size": 42.2}, "B2GP-PLYP-D3(BJ) against ωB97M-V": {"on_each_member's_sign": {"agree": 4, "disagree": 0}, "on_each_pair's_order": {"agree": 6, "disagree": 0}, "mean_difference": 0.455, "mean_absolute_difference_as_percent_of_the_mean_size": 19.2, "mean_absolute_difference_in_changes_between_members_as_percent_of_their_mean_size": 79.8}}}, {"quantity": "the threshold at 0 K of dissociative ionisation, in eV", "methods_and_checks": ["A threshold is the least energy that an electron has to bring for the parts at rest, with no barrier or resonance calculated, and a negative one means that the step gives out energy. Single points in PySCF, in a triple-zeta basis with diffuse functions (quadruple zeta for CCSD(T)), on ωB97X-D3(BJ) structures, with a shared spin–orbit shift and, unless the value is vertical, zero-point energy. A member may never have been made. Each ion has the lowest form that any start reached. Other isomers weren't searched for, and may lie lower. The check that follows covers only the members that are marked as within it. On 16 measured thresholds of dissociative ionisation (of halomethanes, three hydrides and three carbonyls), ωB97M-V is off by a mean of 0.25 eV (2.1%), which passes the limit of 3% that was set beforehand, as do its trends."], "members": [{"member": "e⁻ + NiCp(allyl) → NiCp⁺ + allyl + 2 e⁻ (X = Cp)", "note": "The double hybrid lies 0.65 eV outside the other functionals' range for this value. Either side may be wrong, as where one determinant describes a species badly. ", "ωB97M-V": 9.74, "PBE0-D3(BJ)": 9.65, "r²SCAN-D4": 10.11, "B2GP-PLYP-D3(BJ)": 10.76}, {"member": "e⁻ + Ni(MeCp)(allyl) → Ni(MeCp)⁺ + allyl + 2 e⁻ (X = MeCp, methylcyclopentadienyl)", "note": "The methods disagree on the spin of Ni(MeCp)⁺: the singlet is lower in B2GP-PLYP-D3(BJ), by up to 0.11 eV. The relaxed Ni(MeCp)⁺ is taken as the triplet in every method. The double hybrid lies 0.72 eV outside the other functionals' range for this value. Either side may be wrong, as where one determinant describes a species badly. Its own record has more doubts.", "ωB97M-V": 9.61, "PBE0-D3(BJ)": 9.51, "r²SCAN-D4": 9.94, "B2GP-PLYP-D3(BJ)": 10.66}, {"member": "e⁻ + Ni(allyl)2 → Ni(allyl)⁺ + allyl + 2 e⁻ (X = allyl, allyl)", "ωB97M-V": 9.99, "PBE0-D3(BJ)": 10.03, "r²SCAN-D4": 10.27, "B2GP-PLYP-D3(BJ)": 10.21, "CCSD(T)": 10.26}, {"member": "e⁻ + Ni(allyl)(hfac) → Ni(hfac)⁺ + allyl + 2 e⁻ (X = hfac, hexafluoroacetylacetonato)", "ωB97M-V": 10.77, "PBE0-D3(BJ)": 10.63, "r²SCAN-D4": 11.09, "B2GP-PLYP-D3(BJ)": 11.24}], "agreement": {"margin": 0.05, "all methods": {"on_each_member's_sign": {"agree": 4, "disagree": 0}, "on_each_pair's_order": {"agree": 4, "disagree": 2}}, "PBE0-D3(BJ) against ωB97M-V": {"on_each_member's_sign": {"agree": 4, "disagree": 0}, "on_each_pair's_order": {"agree": 6, "disagree": 0}, "mean_difference": -0.0725, "mean_absolute_difference_as_percent_of_the_mean_size": 0.9, "mean_absolute_difference_in_changes_between_members_as_percent_of_their_mean_size": 14.7}, "r²SCAN-D4 against ωB97M-V": {"on_each_member's_sign": {"agree": 4, "disagree": 0}, "on_each_pair's_order": {"agree": 6, "disagree": 0}, "mean_difference": 0.325, "mean_absolute_difference_as_percent_of_the_mean_size": 3.2, "mean_absolute_difference_in_changes_between_members_as_percent_of_their_mean_size": 7.5}, "B2GP-PLYP-D3(BJ) against ωB97M-V": {"on_each_member's_sign": {"agree": 4, "disagree": 0}, "on_each_pair's_order": {"agree": 4, "disagree": 2}, "mean_difference": 0.69, "mean_absolute_difference_as_percent_of_the_mean_size": 6.9, "mean_absolute_difference_in_changes_between_members_as_percent_of_their_mean_size": 81.5}}}, {"quantity": "the threshold at 0 K of dissociative attachment, with the electron on what remains, in eV", "methods_and_checks": ["A threshold is the least energy that an electron has to bring for the parts at rest, with no barrier or resonance calculated, and a negative one means that the step gives out energy. Single points in PySCF, in a triple-zeta basis with diffuse functions (quadruple zeta for CCSD(T)), on ωB97X-D3(BJ) structures, with a shared spin–orbit shift and, unless the value is vertical, zero-point energy. A member may never have been made. Each ion has the lowest form that any start reached. Other isomers weren't searched for, and may lie lower. Thresholds of attachment aren't checked against measurements."], "members": [{"member": "e⁻ + NiCp(allyl) → NiCp⁻ + allyl (X = Cp)", "note": "The singlet of NiCp⁻ lies too close to its triplet to be sure of its spin.", "ωB97M-V": 2.21, "PBE0-D3(BJ)": 2.13, "r²SCAN-D4": 2.6, "B2GP-PLYP-D3(BJ)": 2.66}, {"member": "e⁻ + Ni(MeCp)(allyl) → Ni(MeCp)⁻ + allyl (X = MeCp, methylcyclopentadienyl)", "note": "The singlet of Ni(MeCp)⁻ lies too close to its triplet to be sure of its spin.", "ωB97M-V": 2.29, "PBE0-D3(BJ)": 2.22, "r²SCAN-D4": 2.67, "B2GP-PLYP-D3(BJ)": 2.76}, {"member": "e⁻ + Ni(allyl)2 → Ni(allyl)⁻ + allyl (X = allyl, allyl)", "note": "ωB97M-V is 0.48 eV from CCSD(T) for this value, so the main value is unsure.", "ωB97M-V": 2.7, "PBE0-D3(BJ)": 2.57, "r²SCAN-D4": 2.85, "B2GP-PLYP-D3(BJ)": 3.23, "CCSD(T)": 3.18}, {"member": "e⁻ + Ni(allyl)(hfac) → Ni(hfac)⁻ + allyl (X = hfac, hexafluoroacetylacetonato)", "note": "The double hybrid lies 0.87 eV outside the other functionals' range for this value. Either side may be wrong, as where one determinant describes a species badly. The singlet of Ni(hfac)⁻ lies too close to its triplet to be sure of its spin. Its own record has more doubts.", "ωB97M-V": 0.99, "PBE0-D3(BJ)": 0.89, "r²SCAN-D4": 1.24, "B2GP-PLYP-D3(BJ)": 2.11}], "agreement": {"margin": 0.05, "all methods": {"on_each_member's_sign": {"agree": 4, "disagree": 0}, "on_each_pair's_order": {"agree": 6, "disagree": 0}}, "PBE0-D3(BJ) against ωB97M-V": {"on_each_member's_sign": {"agree": 4, "disagree": 0}, "on_each_pair's_order": {"agree": 6, "disagree": 0}, "mean_difference": -0.095, "mean_absolute_difference_as_percent_of_the_mean_size": 4.6, "mean_absolute_difference_in_changes_between_members_as_percent_of_their_mean_size": 3.8}, "r²SCAN-D4 against ωB97M-V": {"on_each_member's_sign": {"agree": 4, "disagree": 0}, "on_each_pair's_order": {"agree": 6, "disagree": 0}, "mean_difference": 0.292, "mean_absolute_difference_as_percent_of_the_mean_size": 14.3, "mean_absolute_difference_in_changes_between_members_as_percent_of_their_mean_size": 16.3}, "B2GP-PLYP-D3(BJ) against ωB97M-V": {"on_each_member's_sign": {"agree": 4, "disagree": 0}, "on_each_pair's_order": {"agree": 6, "disagree": 0}, "mean_difference": 0.642, "mean_absolute_difference_as_percent_of_the_mean_size": 31.4, "mean_absolute_difference_in_changes_between_members_as_percent_of_their_mean_size": 39.7}}}]}